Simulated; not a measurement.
{"material": "amorphous In₆₆Zn₁₈W₁₆ oxide", "family": "amorphous oxide semiconductors", "design": {"base": "In", "second": "Zn", "second_percent": 18, "third": "W", "third_percent": 16, "fourth": null, "fourth_percent": 0}, "nominal_atomic_percent": {"In": 24.91, "O": 62.26, "W": 6.04, "Zn": 6.79}, "method": "One cell of this glass, which learned potentials quenched from the melt and DFT then relaxed. One cell's values scatter about the glass's. Springs kept the hot anions from pairing. So fast a quench leaves more disorder than a real glass has, and the composition may really crystallise or unmix. VASP then calculated the cells in r²SCAN+rVV10 at one k-point, without spin. A cell counts as relaxed if no force is over 0.15 eV/Å. A learned potential proposes how the ions follow a strain or a field, and directions in which it slides are pinned. That can leave one cell's modulus a fifth too high. The moduli are Voigt's averages, an upper bound. Neighbours are counted within 1.32 times the cation's usual distance to its three nearest anions, and their means are over the cations. The mean bond length averages each kind of bond's median. The formation energy is from the elements' crystals and molecules, whose runs had their own cutoff and k-meshes, with no correction. The electrons' responses are plain r²SCAN's. ε∞ is from our DFT code, by perturbation theory on a 3×3×3 mesh, with the cells as VASP had relaxed them. The ions' part of κ is VASP's, with Born charges from a finite field at one k-point. The spectrum is VASP's, of independent electrons on a 3×3×3 mesh, with the empty bands raised by HSE06's shift. Tauc's line is fitted where α is 30,000 to 200,000 per cm, and no gap is given where it ends well below the cells' lowest transitions. The index is at 633 nm, from our DFT code's ε∞, with that spectrum's dispersion.", "check_against_measurements": {"summary": "Against measurements on dense films and bulk glasses of oxides and oxynitrides, this method's mean error, and its root-mean-square error in a change, were: density 1% low and 5% (45 cases); Young's modulus 18% low and 21% (29 cases); index 1% high and 3% (34 cases); dielectric constant κ 3% low and 37% (76 cases); Tauc gap 13% low and 23% (31 cases, and 1 with no value). Over amorphous materials of all sorts, they were 1% high and 2% for 50 bond lengths, and 1% high and 13% for 53 coordination numbers. No formation energy or thermal conductivity was compared. Those cases had ε∞ from VASP's finite field at one k-point, so the index and κ with our DFT code's ε∞ haven't been compared with measurements.", "properties": {"density": {"bar": "met", "least_change_taken_as_resolved": "12%"}, "Young's modulus": {"bar": "missed, with an error in a change of 21% (23% among films), against a bar of 11% and 64% for predicting no change", "least_change_taken_as_resolved": "26%"}, "refractive index": {"bar": "missed, with an error in a change of 4.1% among films, against a bar of 3.5% and 19% for predicting no change", "least_change_taken_as_resolved": "7%"}, "dielectric constant κ": {"bar": "missed, with an error in a change of 37% (45% among films), against a bar of 15% and 90% for predicting no change", "least_change_taken_as_resolved": "57%"}, "mean bond length": {"bar": "missed, with an error in a change of 2.7% among films, against a bar of 2% and 22% for predicting no change", "least_change_taken_as_resolved": "4%"}, "mean coordination number": {"bar": "missed, with an error in a change of 13% (15% among films), against a bar of 10% and 69% for predicting no change", "least_change_taken_as_resolved": "17%"}}}, "atoms_in_the_cell": {"In": 24, "O": 61, "W": 6, "Zn": 7}, "density_g_per_cm3": 6.877, "youngs_modulus_gpa": 94.666, "mean_coordination": 5.297, "mean_bond_length_angstrom": 2.079, "formation_energy_ev_per_atom": -1.879, "static_dielectric_constant": 17.963, "refractive_index": 2.141, "tauc_gap_ev": 3.14, "bulk_modulus_gpa": 95.853, "shear_modulus_gpa": 35.445, "electronic_dielectric_constant": 4.357, "hse06_gap_between_levels_at_gamma_ev": 3.066, "failures": [], "structure_from_the_learned_potential": {"cubic_cell_side_angstrom": 10.878, "positions_angstrom": {"In": [[0.457, 9.959, 2.2], [0.701, 4.187, 7.191], [5.73, 7.537, 3.317], [1.521, 1.131, 8.356], [3.481, 1.997, 6.056], [10.205, 2.127, 5.37], [3.429, 9.155, 8.002], [3.286, 2.917, 10.145], [2.501, 2.125, 2.649], [6.571, 9.557, 9.857], [9.846, 2.098, 1.89], [8.823, 1.808, 8.512], [5.575, 1.345, 8.546], [5.934, 2.192, 1.522], [0.586, 4.87, 3.364], [8.663, 6.554, 9.002], [9.269, 7.29, 1.587], [7.681, 4.637, 2.709], [9.615, 9.359, 4.898], [9.159, 5.98, 5.336], [2.66, 7.854, 3.571], [6.696, 4.1, 6.417], [10.028, 9.721, 10.098], [3.737, 5.06, 2.387]], "O": [[2.468, 3.933, 3.822], [6.97, 7.434, 5.152], [9.618, 5.907, 3.127], [4.329, 8.976, 3.934], [4.699, 10.398, 9.2], [0.226, 5.217, 5.466], [7.432, 0.314, 8.83], [2.685, 5.001, 7.25], [5.017, 9.327, 0.499], [1.386, 2.309, 6.478], [7.637, 10.068, 5.402], [7.091, 8.107, 8.345], [8.001, 2.964, 1.572], [10.563, 5.378, 8.611], [2.375, 10.613, 7.021], [5.406, 2.501, 10.388], [5.017, 8.611, 6.678], [5.865, 1.084, 3.594], [6.788, 9.312, 2.731], [4.031, 6.308, 4.199], [9.663, 0.108, 0.937], [10.21, 3.16, 3.65], [5.629, 4.08, 2.324], [1.212, 3.371, 9.397], [3.031, 3.494, 1.186], [7.854, 2.033, 5.596], [2.537, 9.5, 1.69], [9.405, 9.061, 2.841], [4.043, 0.808, 1.593], [6.916, 3.009, 8.159], [5.275, 5.887, 6.945], [2.551, 0.833, 10.328], [7.678, 4.68, 4.743], [0.762, 1.1, 2.374], [5.483, 0.754, 6.356], [1.782, 6.426, 2.3], [9.379, 3.195, 10.071], [6.893, 0.394, 0.822], [0.08, 8.455, 0.741], [7.258, 6.623, 2.06], [2.177, 7.49, 7.64], [8.428, 0.626, 3.207], [9.749, 3.031, 7.151], [7.882, 5.896, 7.147], [0.272, 3.928, 1.131], [2.464, 9.092, 10.071], [9.925, 7.759, 6.04], [1.942, 6.041, 10.071], [4.241, 4.75, 9.443], [9.968, 8.159, 8.819], [10.589, 0.151, 5.496], [9.74, 5.886, 0.024], [1.074, 9.11, 4.082], [4.856, 3.46, 5.642], [10.502, 0.523, 8.935], [8.175, 8.938, 0.292], [3.594, 2.077, 8.174], [4.342, 7.372, 9.054], [7.027, 5.76, 10.06], [4.516, 6.847, 1.58], [2.987, 0.886, 4.343]], "W": [[3.47, 10.214, 0.251], [3.163, 6.068, 8.742], [6.278, 7.379, 6.823], [6.785, 0.718, 5.114], [7.975, 10.322, 1.904], [10.68, 4.356, 10.301]], "Zn": [[4.329, 10.69, 3.271], [1.612, 10.607, 5.233], [5.957, 6.478, 0.492], [3.703, 4.995, 5.526], [1.703, 7.433, 0.536], [0.321, 7.638, 7.458], [6.229, 4.126, 9.65]]}}, "structure_relaxed_by_dft": {"cubic_cell_side_angstrom": 10.852, "positions_angstrom": {"In": [[0.453, 9.931, 2.222], [0.711, 4.175, 7.141], [5.709, 7.513, 3.307], [1.497, 1.147, 8.319], [3.481, 2.034, 6.009], [10.176, 2.137, 5.319], [3.406, 9.126, 8.026], [3.289, 2.897, 10.107], [2.494, 2.111, 2.649], [6.56, 9.542, 9.859], [9.84, 2.12, 1.823], [8.794, 1.82, 8.474], [5.563, 1.33, 8.502], [5.928, 2.179, 1.525], [0.586, 4.865, 3.33], [8.635, 6.558, 8.974], [9.227, 7.292, 1.571], [7.665, 4.638, 2.679], [9.611, 9.31, 4.932], [9.13, 5.961, 5.31], [2.65, 7.836, 3.516], [6.699, 4.086, 6.404], [10.008, 9.718, 10.081], [3.725, 5.036, 2.38]], "O": [[2.459, 3.907, 3.812], [6.944, 7.404, 5.142], [9.588, 5.904, 3.099], [4.312, 8.945, 3.943], [4.668, 10.383, 9.225], [0.231, 5.204, 5.421], [7.418, 0.304, 8.803], [2.696, 4.951, 7.25], [5.008, 9.271, 0.509], [1.388, 2.292, 6.426], [7.629, 10.023, 5.405], [7.073, 8.094, 8.341], [7.982, 2.962, 1.533], [10.571, 5.428, 8.539], [2.323, 10.551, 7.044], [5.401, 2.458, 10.363], [4.991, 8.624, 6.687], [5.833, 1.11, 3.574], [6.744, 9.301, 2.742], [4.021, 6.294, 4.176], [9.625, 0.117, 0.957], [10.173, 3.165, 3.596], [5.617, 4.073, 2.303], [1.213, 3.351, 9.334], [3.034, 3.465, 1.178], [7.845, 2.023, 5.604], [2.523, 9.448, 1.702], [9.366, 9.051, 2.856], [4.022, 0.779, 1.59], [6.906, 2.998, 8.15], [5.212, 5.904, 6.965], [2.533, 0.823, 10.299], [7.667, 4.647, 4.716], [0.761, 1.101, 2.337], [5.472, 0.752, 6.317], [1.763, 6.393, 2.271], [9.366, 3.253, 9.998], [6.884, 0.388, 0.817], [0.075, 8.448, 0.749], [7.218, 6.621, 2.044], [2.208, 7.43, 7.64], [8.367, 0.65, 3.249], [9.732, 3.039, 7.115], [7.828, 5.881, 7.134], [0.287, 3.92, 1.099], [2.429, 9.053, 10.069], [9.899, 7.705, 6.071], [1.936, 5.975, 10.048], [4.27, 4.722, 9.449], [9.944, 8.159, 8.81], [10.565, 0.164, 5.441], [9.744, 5.909, 0.0], [1.061, 9.06, 4.096], [4.867, 3.48, 5.616], [10.46, 0.554, 8.938], [8.158, 8.915, 0.314], [3.596, 2.07, 8.127], [4.349, 7.351, 9.1], [7.021, 5.747, 10.052], [4.469, 6.834, 1.574], [2.978, 0.875, 4.336]], "W": [[3.469, 10.195, 0.263], [3.192, 6.031, 8.733], [6.249, 7.379, 6.817], [6.79, 0.707, 5.079], [7.956, 10.308, 1.936], [10.693, 4.393, 10.243]], "Zn": [[4.331, 10.659, 3.29], [1.62, 10.559, 5.244], [5.899, 6.487, 0.459], [3.716, 5.036, 5.546], [1.709, 7.433, 0.499], [0.328, 7.509, 7.503], [6.261, 4.089, 9.68]]}}, "run_times": ["r²SCAN response to a field in our DFT code, 4 runs (98 to 103 atoms): 29 to 35 s each on one H100."]}